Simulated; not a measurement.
{"material": "amorphous Hf₄₀Ta₃₀Zr₃₀ oxide", "family": "optical oxide films and glasses", "design": {"base": "Hf", "second": "Ta", "second_percent": 30, "third": "Zr", "third_percent": 30, "fourth": null, "fourth_percent": 0}, "nominal_atomic_percent": {"Hf": 12.7, "O": 68.25, "Ta": 9.52, "Zr": 9.52}, "method": "One cell of this glass, which learned potentials quenched from the melt and DFT then relaxed. One cell's values scatter about the glass's. Springs kept the hot anions from pairing. So fast a quench leaves more disorder than a real glass has, and the composition may really crystallise or unmix. VASP then calculated the cells in r²SCAN+rVV10 at one k-point, without spin. A cell counts as relaxed if no force is over 0.15 eV/Å. A learned potential proposes how the ions follow a strain or a field, and directions in which it slides are pinned. That can leave one cell's modulus a fifth too high. The moduli are Voigt's averages, an upper bound. Neighbours are counted within 1.32 times the cation's usual distance to its three nearest anions, and their means are over the cations. The mean bond length averages each kind of bond's median. The formation energy is from the elements' crystals and molecules, whose runs had their own cutoff and k-meshes, with no correction. The electrons' responses are plain r²SCAN's. The spectrum is of independent electrons on a finer mesh, with the empty bands raised by HSE06's shift. Tauc's line is fitted where α is 30,000 to 200,000 per cm, and no gap is given where it ends well below the cells' lowest transitions. The index is at 633 nm, from ε∞ in a finite field, with that spectrum's dispersion.", "check_against_measurements": {"summary": "Against measurements on dense films and bulk glasses of oxides and oxynitrides, this method's mean error, and its root-mean-square error in a change, were: density 1% low and 5% (45 cases); Young's modulus 18% low and 21% (29 cases); index 1% high and 3% (34 cases); dielectric constant κ 3% low and 37% (76 cases); Tauc gap 13% low and 23% (31 cases, and 1 with no value). Over amorphous materials of all sorts, they were 1% high and 2% for 50 bond lengths, and 1% high and 13% for 53 coordination numbers. No formation energy or thermal conductivity was compared.", "properties": {"density": {"bar": "met", "least_change_taken_as_resolved": "12%"}, "Young's modulus": {"bar": "missed, with an error in a change of 21% (23% among films), against a bar of 11% and 64% for predicting no change", "least_change_taken_as_resolved": "26%"}, "refractive index": {"bar": "missed, with an error in a change of 4.1% among films, against a bar of 3.5% and 19% for predicting no change", "least_change_taken_as_resolved": "7%"}, "dielectric constant κ": {"bar": "missed, with an error in a change of 37% (45% among films), against a bar of 15% and 90% for predicting no change", "least_change_taken_as_resolved": "57%"}, "Tauc gap": {"bar": "missed, with an error in a change of 23%, against a bar of 9% and 39% for predicting no change", "least_change_taken_as_resolved": "26%"}, "mean bond length": {"bar": "missed, with an error in a change of 2.7% among films, against a bar of 2% and 22% for predicting no change", "least_change_taken_as_resolved": "4%"}, "mean coordination number": {"bar": "missed, with an error in a change of 13% (15% among films), against a bar of 10% and 69% for predicting no change", "least_change_taken_as_resolved": "17%"}}}, "known_limit": "In the comparison with measurements, five of nine films with much La or Zr had a calculated κ of 1.6 to 1.8 times the measured one, though two of LaLuO₃ had a third too little. So a rise in κ that comes from adding either may not be real.", "atoms_in_the_cell": {"Hf": 13, "O": 71, "Ta": 10, "Zr": 10}, "density_g_per_cm3": 7.614, "youngs_modulus_gpa": 119.422, "mean_coordination": 6.152, "mean_bond_length_angstrom": 2.076, "formation_energy_ev_per_atom": -3.453, "bulk_modulus_gpa": 85.959, "shear_modulus_gpa": 47.074, "failures": [], "structure_from_the_learned_potential": {"cubic_cell_side_angstrom": 11.106, "positions_angstrom": {"Hf": [[0.308, 9.647, 1.077], [2.901, 6.37, 6.344], [1.655, 9.169, 5.063], [5.741, 10.25, 2.084], [9.221, 1.614, 8.995], [7.185, 9.837, 10.215], [6.326, 2.173, 0.341], [8.765, 0.847, 2.222], [0.787, 1.741, 3.311], [6.535, 10.561, 5.121], [1.721, 0.21, 8.776], [5.231, 7.541, 4.297], [7.594, 7.422, 2.258]], "O": [[5.512, 10.67, 9.57], [3.05, 9.953, 6.391], [5.065, 3.003, 9.919], [3.719, 6.24, 10.273], [1.877, 0.187, 4.486], [3.124, 7.634, 4.557], [6.584, 8.943, 3.576], [1.347, 7.711, 6.434], [7.127, 0.204, 3.258], [4.201, 2.186, 4.977], [9.938, 8.095, 7.221], [9.909, 6.066, 5.639], [5.558, 3.022, 7.35], [10.338, 2.223, 2.116], [1.966, 6.041, 8.224], [2.972, 9.631, 9.069], [7.001, 4.39, 5.551], [0.616, 2.629, 5.31], [4.368, 3.887, 1.118], [8.822, 10.753, 9.3], [4.934, 6.107, 5.841], [9.338, 5.759, 8.246], [2.465, 6.058, 2.1], [10.59, 7.761, 0.93], [9.623, 4.84, 2.767], [9.834, 0.973, 7.156], [2.086, 8.221, 0.319], [9.676, 10.378, 1.497], [8.224, 9.704, 5.755], [6.764, 8.851, 0.894], [7.689, 6.906, 6.191], [9.375, 3.642, 5.497], [0.578, 10.227, 7.616], [9.009, 7.701, 3.553], [7.192, 0.247, 0.669], [2.375, 1.454, 7.086], [3.665, 10.045, 1.436], [4.937, 1.115, 1.441], [4.622, 8.023, 2.37], [10.797, 9.172, 4.908], [1.873, 3.902, 0.33], [3.967, 4.552, 3.84], [4.002, 7.57, 7.814], [2.693, 2.142, 2.462], [6.4, 8.574, 8.663], [4.642, 10.683, 4.059], [0.247, 1.565, 9.2], [0.21, 7.496, 9.358], [5.199, 0.143, 6.606], [7.258, 3.991, 10.762], [0.455, 10.14, 10.252], [1.145, 3.856, 3.148], [7.71, 2.603, 1.763], [6.78, 5.315, 8.127], [0.164, 4.024, 7.917], [9.713, 2.7, 10.637], [8.362, 6.219, 0.736], [8.372, 3.218, 7.837], [9.877, 0.849, 4.109], [6.428, 6.303, 3.282], [7.246, 1.731, 9.587], [3.305, 4.282, 6.633], [1.192, 5.17, 5.816], [1.232, 0.254, 1.786], [2.72, 1.002, 10.501], [2.316, 3.378, 8.91], [5.647, 8.715, 6.023], [8.762, 8.299, 9.942], [1.457, 8.877, 2.887], [7.453, 1.28, 5.61], [10.498, 5.066, 10.784]], "Ta": [[3.056, 0.696, 1.155], [3.566, 0.496, 5.416], [9.266, 8.233, 5.367], [8.389, 5.067, 6.659], [2.962, 4.182, 2.367], [9.207, 1.719, 5.633], [2.8, 7.889, 2.01], [1.677, 3.318, 6.933], [6.623, 3.446, 8.78], [9.794, 6.877, 10.673]], "Zr": [[5.082, 3.903, 5.553], [6.082, 7.093, 7.41], [0.035, 6.32, 7.46], [2.518, 7.597, 9.439], [10.304, 9.392, 8.724], [3.538, 4.269, 10.337], [4.708, 9.75, 7.954], [10.774, 4.6, 4.327], [8.96, 4.071, 0.97], [0.498, 3.459, 9.999]]}}, "structure_relaxed_by_dft": {"cubic_cell_side_angstrom": 11.045, "positions_angstrom": {"Hf": [[0.259, 9.531, 1.053], [2.918, 6.326, 6.282], [1.632, 9.148, 5.057], [5.676, 10.143, 2.091], [9.158, 1.594, 8.944], [7.15, 9.768, 10.173], [6.231, 2.126, 0.335], [8.677, 0.837, 2.194], [0.75, 1.721, 3.29], [6.534, 10.531, 5.098], [1.737, 0.217, 8.7], [5.243, 7.521, 4.272], [7.626, 7.362, 2.239]], "O": [[5.478, 10.645, 9.538], [3.059, 9.912, 6.374], [4.993, 2.95, 9.828], [3.722, 6.231, 10.244], [1.885, 0.194, 4.451], [3.127, 7.622, 4.505], [6.63, 8.885, 3.574], [1.352, 7.64, 6.378], [7.067, 0.202, 3.23], [4.292, 2.149, 4.849], [9.932, 8.049, 7.182], [9.865, 6.015, 5.669], [5.555, 2.982, 7.261], [10.214, 2.298, 2.154], [2.003, 5.972, 8.184], [2.974, 9.594, 9.046], [7.021, 4.43, 5.548], [0.553, 2.566, 5.294], [4.348, 3.833, 1.109], [8.778, 10.699, 9.297], [4.947, 6.079, 5.799], [9.298, 5.813, 8.358], [2.502, 6.057, 2.067], [10.432, 7.707, 0.802], [9.479, 4.882, 2.759], [9.745, 0.862, 7.13], [2.04, 8.175, 0.332], [9.572, 10.304, 1.442], [8.192, 9.68, 5.789], [6.759, 8.775, 0.905], [7.683, 6.898, 6.221], [9.338, 3.61, 5.498], [0.624, 10.157, 7.529], [9.034, 7.62, 3.56], [7.13, 0.239, 0.667], [2.415, 1.469, 7.006], [3.562, 9.958, 1.465], [4.875, 1.058, 1.452], [4.651, 8.049, 2.363], [10.728, 9.173, 4.913], [1.86, 3.9, 0.344], [3.909, 4.555, 3.846], [3.969, 7.532, 7.749], [2.651, 2.136, 2.452], [6.328, 8.527, 8.661], [4.629, 10.562, 4.049], [0.246, 1.565, 9.069], [0.247, 7.47, 9.29], [5.209, 0.18, 6.573], [7.176, 3.945, 10.686], [0.463, 10.106, 10.179], [1.127, 3.856, 3.149], [7.602, 2.58, 1.755], [6.746, 5.283, 8.118], [0.122, 4.038, 7.877], [9.66, 2.616, 10.621], [8.262, 6.15, 0.65], [8.359, 3.233, 7.83], [9.863, 0.767, 4.04], [6.423, 6.267, 3.255], [7.19, 1.704, 9.518], [3.327, 4.243, 6.579], [1.203, 5.097, 5.79], [1.155, 0.255, 1.767], [2.657, 1.05, 10.448], [2.287, 3.368, 8.847], [5.641, 8.686, 6.008], [8.674, 8.255, 9.79], [1.381, 8.818, 2.879], [7.477, 1.331, 5.508], [10.428, 4.99, 10.756]], "Ta": [[2.985, 0.69, 1.161], [3.572, 0.518, 5.393], [9.211, 8.193, 5.37], [8.376, 5.025, 6.69], [2.925, 4.181, 2.35], [9.259, 1.674, 5.583], [2.803, 7.911, 2.026], [1.663, 3.331, 6.897], [6.567, 3.409, 8.742], [9.646, 6.764, 10.459]], "Zr": [[5.099, 3.877, 5.486], [6.049, 7.058, 7.391], [0.08, 6.291, 7.453], [2.506, 7.575, 9.401], [10.257, 9.379, 8.66], [3.521, 4.261, 10.278], [4.701, 9.712, 7.908], [10.662, 4.596, 4.28], [8.871, 4.032, 0.984], [0.477, 3.42, 9.962]]}}, "run_times": ["melt and quench on the learned potential PET-MAD-S 1.6 (with VASP's single points, to correct its pressure), 6 runs (97 to 104 atoms): 7,730 to 11,107 s each on 4 vCPUs (AMD EPYC).", "r²SCAN+rVV10 relaxation in VASP, 6 runs (97 to 104 atoms): 502 to 1,584 s each on 16 vCPUs (AMD EPYC, Intel Xeon).", "r²SCAN response to a field in VASP, 4 runs (101 to 104 atoms): 1,730 to 3,017 s each on 16 vCPUs (AMD EPYC, Intel Xeon).", "r²SCAN+rVV10 force constants in VASP, 4 runs (101 to 104 atoms): 841 to 1,089 s each on 16 vCPUs (AMD EPYC).", "r²SCAN+rVV10 elastic constants in VASP, 6 runs (97 to 104 atoms): 1,134 to 2,116 s each on 16 vCPUs (AMD EPYC).", "HSE06 levels in VASP, 4 runs (101 to 104 atoms): 300 to 462 s each on 16 vCPUs (AMD EPYC).", "r²SCAN optical spectrum in VASP, 4 runs (101 to 104 atoms): 857 to 1,248 s each on 16 vCPUs (AMD EPYC)."]}